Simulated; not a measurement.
{"title": "SiH₃Cl(g) → SiH₃* + Cl*, at an atom of a step's edge and the lower terrace's nearest (bare C and bare Si) on otherwise H-covered 4H-SiC(0001) with bilayer steps", "sort": "dissociative adsorption", "process": "epitaxy on 4H-SiC from the vapour, or its doping, pretreatment or contamination", "equation": "SiH₃Cl(g) → SiH₃* + Cl*", "surface": "H-covered 4H-SiC(0001) with bilayer steps: the face that ends in Si, with a strip of the top bilayer, four zigzag chains wide, that runs along ⟨11-20⟩ and repeats every eight. The slab is two atomic layers thinner between the strips. The site is at the edge that ends in atoms with one dangling bond each. At the other edge, a top atom of Si is bonded to the lower terrace, and one of C bears two H. The terraces are far narrower than an off-axis wafer's, and only one of the polytype's two sorts of bilayer is on top. Each dangling bond bears H, except at the reacting site. The site is an atom of a step's edge and the lower terrace's nearest (C and Si), which are bare. What it costs to uncover a site isn't counted. In the equation, * marks a group on the surface.", "molecules": ["chlorosilane"], "series": [{"series": "dissociative adsorption, as the reaction changes (crystal: 4H-SiC; face: (0001) with bilayer steps; cover of the other sites: H; at an atom of a step's edge and the lower terrace's nearest (bare C and bare Si))", "what_changes": "the reaction", "here": "SiH₃Cl(g) → SiH₃* + Cl*"}, {"series": "dissociative adsorption, as the site changes (reaction: SiH₃Cl(g) → SiH₃* + Cl*; crystal: 4H-SiC; face: (0001) with bilayer steps; cover of the other sites: H)", "what_changes": "the site", "here": "at an atom of a step's edge and the lower terrace's nearest (bare C and bare Si)"}, {"series": "dissociative adsorption, as the face changes (reaction: SiH₃Cl(g) → SiH₃* + Cl*; crystal: 4H-SiC; cover of the other sites: H; site: an atom of a step's edge and the lower terrace's nearest)", "what_changes": "the face", "here": "(0001) with bilayer steps, at an atom of a step's edge and the lower terrace's nearest (bare C and bare Si)"}], "method": {"slab": "The slab has 6 atomic layers, and was built at the bulk's r²SCAN+rVV10 lattice constants. Its lowest two layers are held, as is the underside's ending of H. The top's reconstruction and cover were chosen, and weren't tested against others. For this record DFT relaxed all but the 96 held atoms of the slab's 222 (Si₈₀C₈₀H₆₂), in a periodic cell of 12.30 by 21.30 Å at 90° (2.62 nm²) that is 22.5 Å high.", "dft": "Plane-wave PAW DFT in our DFT code, with a cutoff of 510 eV (around which the plane waves fade out), the single k-point (0.25, 0.25), Gaussian smearing of 0.02 eV and a dipole correction. Each gas is one molecule in a box, at the same cutoff. Structures were converged on r²SCAN+rVV10's own forces, to 0.03 eV/Å unless a doubt says otherwise, by our optimiser, in which a learned potential only chooses the next point. Each energy is then a single point with a search for lower electronic states, magnetic ones included. The values in HSE06-D3(BJ), rev-vdW-DF2 and RPBE are such single points on r²SCAN+rVV10's structures, and not those methods' own minima or saddles. RPBE has no dispersion term, so can put a state that dispersion binds, as it does a large adsorbed molecule, far too high.", "search": "Paths were searched with the potential PET-MAD (PET-MAD-S 1.6, learned from r²SCAN without spin), with D3(BJ) added. From 2 choices of reacting atoms it relaxed 240 poses with the bonds half made, tried to climb from 2 of them to saddles, and drove the bonds from 30 other starts, and found 15 paths, repeats included. The choices were of these sorts: SiH₃ goes to the C atom and Cl to the Si atom; SiH₃ goes to the Si atom and Cl to the C atom. DFT puts this surface lowest with opposed spins on its two bare atoms, but the potential knows no spin and searched on the closed shell's structure, so a radical's route could have been missed. One of the lowest paths was then tried in DFT. A path, or another reaction altogether, may exist.", "zero_point_terms": "They are harmonic, from the vibrations of 15 atoms at and around the reacting bonds, with all the others held. Each is for r²SCAN+rVV10's own states, and needn't suit a method whose value is between others."}, "known_errors": ["This sort of step missed our check against measurements. Against 3 measured activation energies of hydrides' and HCl's sticking on Si(001) and Ge(001), with zero-point terms added and the lowest of our mechanisms for each, r²SCAN+rVV10 was off by 0.33 eV on average (98% of their mean size), and too low in each. On the same structures the error was 0.26 eV (77%) in HSE06-D3(BJ), 0.21 eV (62%) in rev-vdW-DF2, 0.19 eV (57%) in RPBE. An apparent activation energy of sticking is only a rough measure of the saddle's energy from the gas.", "In 94 random steps of this kind, a second search with two to four times the tries found a path more than 0.1 eV lower, or one with no barrier, in 6, where barriers averaged 1.0 eV. Six slower ones hadn't ended, and neither search can find a mechanism that wasn't among its routes.", "On our structures, mostly of non-metals, VASP's single points repeated 133 of r²SCAN+rVV10's barriers to 0.008 eV on average (1% of their mean size), and 159 reaction energies to 0.012 eV (1%). A finer k-mesh moved such values by under 0.01 eV on average (under 1%), and by 0.17 eV at most.", "Energies are electronic ones, extrapolated to no smearing, with no zero-point, thermal or entropy terms and no spin–orbit coupling. They hold for this slab and coverage, and the slab's size wasn't varied for this case."], "reacting_bonds": {"where_the_product's_search_began": "SiH₃ goes to the C atom and Cl to the Si atom", "bonds_to_form": ["Si223–C30", "Cl224–Si50"], "bonds_to_break": ["Si223–Cl224"]}, "outcome": "No path for this step was found, so the barrier is unknown. One search ended thus: “The path has a hump, at which no saddle was found.” The product is the lowest that a separate search with the potential found, relaxed by DFT.", "values": [{"quantity": "barrier", "definition": "No path was found.", "eV": null}, {"quantity": "adsorption energy", "definition": "The energy of the adsorbed complex less that of the reactants apart. It's negative where the gas binds, before it reacts. Only places near the reacting sites were searched.", "eV": {"r²SCAN+rVV10": -0.29, "HSE06-D3(BJ)": -0.42, "rev-vdW-DF2": -0.31, "RPBE": 0.15}, "agreement": "The slab's 3 methods with dispersion agree on the sign, and span 0.13 eV, or 45% of r²SCAN+rVV10's value. RPBE, without dispersion, has the opposite sign to r²SCAN+rVV10.", "zero_point_term_to_add_eV": {"r²SCAN+rVV10": 0.01}}, {"quantity": "reaction energy", "definition": "The energy of the surface after the step less that of the reactants apart. It's negative where the step releases energy.", "eV": {"r²SCAN+rVV10": -2.98, "HSE06-D3(BJ)": -3.46, "rev-vdW-DF2": -2.95, "RPBE": -1.85}, "agreement": "The slab's 3 methods with dispersion agree on the sign, and span 0.51 eV, or 17% of r²SCAN+rVV10's value. RPBE, without dispersion, has the same sign as r²SCAN+rVV10.", "zero_point_term_to_add_eV": {"r²SCAN+rVV10": 0.11}}], "states": {"about": "All of these are r²SCAN+rVV10's, unless a key names another method. An atom's number is its place in the cell, and a bonded neighbour is any atom within about 1.3 times the sum of the covalent radii, which at a saddle can be a mere contact. Energies count from the surface before the step, with any arriving gas far away. Stiff vibrations are the harmonic ones above 1300 cm⁻¹, of the atoms around the reacting bonds alone. Bader's charges are left out where their basins were doubtful, and on a slab with covalent bonds between like atoms, where their signs can mislead. Löwdin's are on another scale, and are too positive by the electrons that their orbitals miss, as their mean shows. Atoms' moments are Hirshfeld's. A slab's gap and edges are those of the whole thin slab at its k-points, surface states and underside included, so they aren't the material's own. Those points omit Γ, so they can overstate even the slab's gap, and serve only to compare states. Where a molecule has no bound empty level, its LUMO is a state of its box. The dipole is the whole cell's, and is positive where its positive end is on top.", "in_order": [{"state": "the surface before the step", "is": "a minimum", "stiff_vibrations_per_cm": [2176, 2184], "bonded_neighbours_Å": {"C30": "Si46 1.84, Si14 1.84, Si15 1.85", "Si50": "C82 1.88, C86 1.88, C85 1.88"}, "loewdin_charges_e": {"C30": -0.8, "Si50": 0.83, "mean of all atoms": 0.04}, "moments_muB": {"cell": 0.0, "C30": 0.57, "Si50": -0.55}, "gap_eV": {"r²SCAN+rVV10": 1.09, "HSE06-D3(BJ)": 1.58}, "band_edges_from_the_vacuum_eV": {"r²SCAN+rVV10": {"highest_filled": -5.36, "lowest_empty": -4.27}, "HSE06-D3(BJ)": {"highest_filled": -5.56, "lowest_empty": -3.98}}, "dipole_e_Å": -2.43}, {"state": "the arriving gas", "is": "a molecule of SiH₃Cl", "lengths_Å": {"Si223–Cl224": 2.05}, "stiff_vibrations_per_cm": [2246, 2255, 2256], "bonded_neighbours_Å": {"Si223": "H226 1.48, H225 1.48, H227 1.48, Cl224 2.05", "Cl224": "Si223 2.05"}, "loewdin_charges_e": {"Si223": 0.8, "Cl224": -0.26, "mean of all atoms": 0.06}, "homo_lumo_gap_eV": {"r²SCAN+rVV10": 7.31, "HSE06-D3(BJ)": 7.88}}, {"state": "the adsorbed complex", "is": "a minimum off the path, the lowest that was found with the gas whole, which may lie at another site", "energy_eV": -0.29, "lengths_Å": {"Si223–Cl224": 2.06, "Cl224–H209": 2.96, "Cl224–Si50": 3.91}, "stiff_vibrations_per_cm": [2171, 2179, 2240, 2252, 2264], "bonded_neighbours_Å": {"Si50": "C82 1.88, C86 1.88, C85 1.89", "H209": "C29 1.10", "Si223": "H226 1.48, H225 1.48, H227 1.48, Cl224 2.06", "Cl224": "Si223 2.06"}, "loewdin_charges_e": {"Si50": 0.84, "H209": 0.21, "Si223": 0.78, "Cl224": -0.26, "mean of all atoms": 0.04}, "moments_muB": {"cell": 0.0, "C30": 0.56, "Si50": -0.53}, "gap_eV": {"r²SCAN+rVV10": 0.91, "HSE06-D3(BJ)": 1.4}, "dipole_e_Å": -2.31}, {"state": "the surface after the step", "is": "a minimum", "energy_eV": -2.98, "lengths_Å": {"Si223–C30": 1.93, "Cl224–Si50": 2.08, "Si223–Cl224": 2.93}, "stiff_vibrations_per_cm": [2172, 2197, 2223, 2233, 2270], "bonded_neighbours_Å": {"C30": "Si15 1.89, Si14 1.89, Si223 1.93, Si46 1.95", "Si50": "C85 1.86, C86 1.86, C82 1.87, Cl224 2.08", "Si223": "H226 1.47, H227 1.48, H225 1.48, C30 1.93", "Cl224": "Si50 2.08"}, "loewdin_charges_e": {"C30": -0.98, "Si50": 1.13, "Si223": 0.67, "Cl224": -0.22, "mean of all atoms": 0.04}, "gap_eV": {"r²SCAN+rVV10": 3.38, "HSE06-D3(BJ)": 4.0}, "band_edges_from_the_vacuum_eV": {"r²SCAN+rVV10": {"highest_filled": -6.03, "lowest_empty": -2.65}, "HSE06-D3(BJ)": {"highest_filled": -6.41, "lowest_empty": -2.41}}, "dipole_e_Å": -2.51}]}, "structures": {"about": "Positions in Å of the reacting groups and the atoms that hold them, with the vacuum along +z. The slab is periodic in its plane, so two bonded atoms may be printed a cell apart. The minima and saddles are r²SCAN+rVV10's.", "the surface before the step": "Si14 3.06 8.79 12.76; Si15 6.15 8.79 12.76; C30 4.61 9.52 12.06; Si46 4.61 9.75 10.24; Si50 3.08 12.41 10.19; C82 3.07 10.63 9.60; C85 1.54 13.32 9.61; C86 4.62 13.32 9.60", "the surface after the step": "Si14 3.08 8.71 12.78; Si15 6.19 8.67 12.76; C30 4.64 9.65 12.29; Si46 4.63 9.78 10.34; Si50 3.06 12.46 10.15; C82 3.08 10.66 9.65; C85 1.52 13.33 9.58; C86 4.61 13.33 9.59; Si223 4.69 10.95 13.71; Cl224 2.94 12.75 12.20; H225 5.48 10.31 14.80; H226 5.37 12.23 13.46; H227 3.35 11.15 14.30"}, "run_times": ["relaxations with the learned potential PET-MAD and D3(BJ) (222 atoms): 46 s on 8 vCPUs (AMD EPYC).", "r²SCAN+rVV10 relaxation in our DFT code, with the learned potential PET-MAD choosing the steps, 6 runs (222 to 227 atoms): 60 to 712 s each on 16 vCPUs (AMD EPYC, AMD EPYC 9755).", "r²SCAN+rVV10 single point in our DFT code, with a search for lower electronic states, 6 runs (222 to 227 atoms): 154 to 597 s each on 16 vCPUs (AMD EPYC, Intel Xeon).", "search for the step's paths with the learned potential PET-MAD and D3(BJ), 2 runs (227 atoms): 6,573 to 8,018 s each on 16 vCPUs (AMD EPYC).", "r²SCAN+rVV10 relaxation of a molecule in our DFT code, with the learned potential PET-MAD choosing the steps (5 atoms): 15 s on 8 vCPUs (AMD EPYC).", "r²SCAN+rVV10 single point of a molecule in our DFT code, with a search for lower electronic states (5 atoms): 17 s on 8 vCPUs (AMD EPYC).", "r²SCAN+rVV10 search for saddles and their ends in our DFT code, with the learned potential PET-MAD choosing the steps, 2 runs (227 atoms): 6,949 to 7,446 s each on 16 vCPUs (AMD EPYC, Intel Xeon).", "search for the lowest product with the learned potential PET-MAD and D3(BJ) (227 atoms): 314 s on 16 vCPUs (AMD EPYC).", "rev-vdW-DF2 single point of a molecule in our DFT code, with a search for lower electronic states (5 atoms): 19 s on 8 vCPUs (AMD EPYC).", "RPBE single point of a molecule in our DFT code, with a search for lower electronic states (5 atoms): 10 s on 8 vCPUs (AMD EPYC).", "HSE06-D3(BJ) single point of a molecule in our DFT code, with a search for lower electronic states (5 atoms): 18 s on 8 vCPUs (AMD EPYC).", "rev-vdW-DF2 single point in our DFT code, with a search for lower electronic states, 4 runs (222 to 227 atoms): 105 to 191 s each on 16 vCPUs (AMD EPYC).", "RPBE single point in our DFT code, with a search for lower electronic states, 4 runs (222 to 227 atoms): 74 to 310 s each on 16 vCPUs (AMD EPYC, AMD EPYC 9755).", "HSE06-D3(BJ) single point in our DFT code, with a search for lower electronic states, 3 runs (222 to 227 atoms): 24 to 30 s each on one H200.", "r²SCAN+rVV10 force constants by finite differences in our DFT code, 4 runs (222 to 227 atoms): 1,071 to 13,220 s each on 16 vCPUs (AMD EPYC, Intel Xeon).", "r²SCAN+rVV10 force constants by finite differences in our DFT code (5 atoms): 81 s on 8 vCPUs (AMD EPYC).", "HSE06-D3(BJ) single point in our DFT code, with a search for lower electronic states (227 atoms): 1,164 s on 16 vCPUs (Intel Xeon)."]}